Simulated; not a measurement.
{"formula": "BaCa2Ag2", "space_group": "I4/mmm", "property": "relaxed structure and formation energy", "method": {"name": "r²SCAN", "program": "dft", "known_error": "On alloys and other crystals with few anions or none in our tests, it missed measured formation enthalpies by 0.05 eV per atom and volumes by 1.5% on average. Its competing phases and elements may have used any of our builds. Put on one zero, their energies agreed within 0.13 meV per atom in nine of ten, but about one magnetic run in fifty ended in another state."}, "notes": ["A learned potential took the relaxation's first steps, and DFT finished it. No distortion of lower symmetry was looked for, except any that an order of spins or orbitals brings, so the crystal may be unstable against one.", "In our tests the cohesive energies of 22 transition metals missed by 0.4 eV per atom on average, and a compound carries its elements' errors in proportion.", "The states at the Fermi level are averaged over about 0.1 eV."], "structure": {"cell": {"a": 4.952, "c": 13.681}, "sites": [["Ba", "2a", 0, 0, 0], ["Ca", "4d", 0, 0.5, 0.25], ["Ag", "4e", 0, 0, 0.3962]], "relaxed_in": "r²SCAN", "before_relaxation": {"source": "a calculated one from the Open Quantum Materials Database", "space_group": "I4/mmm", "cell": {"a": 4.982, "c": 13.406}, "sites": [["Ba", "2a", 0, 0, 0], ["Ca", "4d", 0, 0.5, 0.25], ["Ag", "4e", 0, 0, 0.3943]]}}, "values": {"formation_energy_eV_per_atom": null, "cohesive_energy_eV_per_atom": 2.58, "band_gap_eV": 0.0, "states_at_fermi_level_per_eV_per_atom": 0.5, "unenhanced_sommerfeld_coefficient_mJ_per_K2_per_mol_of_atoms": 1.17, "density_g_per_cm3": 4.29, "volume_Å3_per_atom": 33.54, "magnetic_order": "antiferromagnetic", "kind_of_order_is_decided_in_this_method": true, "net_moment_μB_per_formula_unit": 0.0, "dimensions_of_bonding": 3, "is_polar": false, "nearest_neighbours_Å": {"Ag–Ag": 2.84, "Ca–Ag": 3.18, "Ba–Ag": 3.78}, "neighbours": {"Ba": "8 Ag at 3.78 Å and 8 Ca at 4.22 Å", "Ca": "4 Ag at 3.18 Å, 4 Ca at 3.50 Å and 4 Ba at 4.22 Å [distorted cuboctahedron]", "Ag": "1 Ag at 2.84 Å, 4 Ca at 3.18 Å and 4 Ba at 3.78 Å"}, "energy_above_hull_meV_per_atom": null}, "notes_on_the_results": {"notes": ["Relaxing this order promised next to no gain, so its structure is the one that was relaxed without spin.", "The energy above the hull has no value, since the competing phases weren't searched for spins that no one atom holds, which could lower them too. Nor were the elements, so the formation energy, which such spins could change by much of its size, has no value either.", "The spin density's absolute value adds up to 0.72 μB per formula unit, and the moments within atomic spheres, without their signs, to 0.09. Before it's relaxed, this state lies 3.2 meV per atom below the one without spin, and 2.5 on a finer k-mesh. Another pattern of the spins is too close in energy to rank, so the pattern is in doubt, and with it the bands near the Fermi level. DFT often gives a metal weak moments that the real one lacks, so this one's may not be real."]}, "run_times": {"relaxation_and_ground_state": ["The learned potential PET-MAD, first guess at the structure, which DFT may not use (5 atoms): 10 s on 4 vCPUs (AMD EPYC).", "r²SCAN single point, 5 runs (5 atoms): from 7 s (200 k-points, spin-polarised, light settings) to 14 s (75 k-points, spin-polarised) on 4 vCPUs, summing to 53 s.", "r²SCAN relaxation (5 atoms, 243 k-points, spin-polarised, 4 steps): 8 s on 16 vCPUs (Intel Xeon).", "r²SCAN single point, 16 runs: from 6 s (5 atoms, 128 k-points, light settings) to 2.0 min (10 atoms, 784 k-points, spin-polarised) on 4 vCPUs (Intel Xeon), summing to 9.1 min.", "r²SCAN single point with band energies (10 atoms, 256 k-points, bands at 85 k-points, spin-polarised): 1.9 min on 4 vCPUs (Intel Xeon).", "Together these used 50 vCPU-minutes."]}}